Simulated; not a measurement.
{"formula": "Ba3Al2As4", "space_group": "Pnma", "property": "spin–orbit splittings at the band edges", "method": {"name": "r²SCAN with spin–orbit coupling", "program": "dft", "known_error": "In our tests on 11 semiconductors with no atom heavier than tellurium, r²SCAN's split-off energies were typically 5% under the measured ones (in Carrier and Wei, arXiv:cond-mat/0403409), while its gaps are usually too narrow, and its spin splittings have had only one test against measurement (Sakano et al., arXiv:1205.3005)."}, "notes": ["The bands, and so the gap, were made self-consistent with spin–orbit coupling, with no atom moved.", "The crystal has an inversion, which with time reversal keeps every level twofold, so no band's spins are split.", "The remaining notes are on the crystal's structure and ground state.", "The gap in r²SCAN+rVV10 is typically 20 to 30% too narrow, by our tests."], "structure": {"cell": {"a": 7.441, "b": 11.796, "c": 11.88}, "sites": [["Ba", "4c", 0.0934, 0.25, 0.2384], ["Ba", "8d", 0.0807, 0.076, 0.8622], ["Al", "8d", 0.0593, 0.1256, 0.5374], ["As", "4c", 0.3148, 0.25, 0.4721], ["As", "4c", 0.4075, 0.25, 0.8258], ["As", "8d", 0.158, 0.559, 0.6136]], "relaxed_in": "r²SCAN+rVV10", "starting_structure": "a calculated one from the Materials Project"}, "values": {"r²SCAN_gap_without_the_coupling_eV": 1.45, "r²SCAN_gap_with_the_coupling_eV": 1.39, "valence_top_at": "Γ", "conduction_bottom_at": "Γ", "valence_spin_splitting_meV": 0, "valence_spin_splitting_coefficient_α_eV_Å": 0, "conduction_spin_splitting_meV": 0, "conduction_spin_splitting_coefficient_α_eV_Å": 0}, "ground_state": {"method": "r²SCAN+rVV10", "program": "dft", "energy_above_hull_meV_per_atom": 0, "magnetic_order": "none"}, "notes_on_the_results": {"notes": ["Without the coupling, neither edge is a threefold level that lies clear of the other bands, so no split-off energy is given.", "The remaining notes are on the crystal's structure and ground state.", "An estimate puts this formula's other structure higher. It rests on a stored DFT result in the DFT code's r²SCAN, shifted by a fit to the scale of the DFT code's r²SCAN+rVV10. Only the shift depends on a structure that a learned potential relaxed."]}, "run_times": {"this_property": ["r²SCAN single point (36 atoms, 12 k-points): 43 s on 4 vCPUs (AMD EPYC).", "r²SCAN single point (36 atoms, 54 k-points): 49 s on 16 vCPUs (Intel Xeon).", "r²SCAN single point with band energies, 2 runs (36 atoms, 12 k-points): 15 s (bands at 4 k-points) and 47 s (bands at 46 k-points) on 16 vCPUs (AMD EPYC).", "r²SCAN+SOC single point with band energies (36 atoms, 12 k-points, with a search for the band edges over many further k-points): 98 s on 16 vCPUs (AMD EPYC).", "Together these used 59 vCPU-minutes."]}}